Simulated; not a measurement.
{"formula": "PaSnBr6", "space_group": "C2/m", "property": "Mössbauer parameters", "of": {"nucleus": "119Sn"}, "method": {"name": "r²SCAN+rVV10", "program": "dft", "known_error": "In our tests its isomer shifts missed 27 measured ones by 0.12 mm/s on average, and its splittings were typically a quarter off, and too large for tin(II)."}, "notes": ["The parameters are for atoms at rest. Velocities are for the γ ray of 23.87 keV. The splitting has the sign of eQVzz, for the excited level's tabulated quadrupole moment Q of −132 mb (Stone, IAEA, INDC(NDS)-0833, 2021).", "The hyperfine field rests on the calculated magnetic order, leaves out its orbital and dipolar parts, and isn't given as a value. At Sb in Pd₂MnSb it was 15% too large (Phys. Rev. C 13, OSTI 7362589).", "The isomer shift is against CaSnO₃ or SnO₂, from the density at the nucleus by a straight line that is fitted to the measured shifts of 27 sites. How well it ranks similar crystals hasn't been tested.", "Spin–orbit coupling is left out, which can move the gradients at and beside Pa and Sn. In our tests it moved some heavy elements' by next to nothing, and Bi's in Bi₂Se₃ by over half.", "The gradients are those of the magnetic state, whose order, uneven filling of the orbitals or slight distortion can give a site a gradient or an asymmetry that the structure's symmetry forbids.", "The remaining notes are on the crystal's structure and ground state.", "Few compounds of Pa have been made, so a missing competing phase is likelier than usual.", "A partly filled 5f shell has several states in r²SCAN, and a calculation can end in one that is up to 0.1 eV per atom above the lowest, with another gap and another ranking of the magnetic orders.", "r²SCAN puts the filled 5f levels of protactinium too high and the empty ones too low, so the real gap may be much wider than r²SCAN's, as it was by 1.5 to 2 eV in our tests of three dioxides.", "With spin–orbit coupling a gap in r²SCAN+rVV10 is usually too narrow, so it needn't be nearer the real one than the gap without.", "r²SCAN+rVV10 can choose the wrong magnetic order, or give one to a crystal that really has none."], "caution": "The crystal's structure or ground state is in some doubt; see the notes after the results.", "structure": {"cell": {"a": 7.171, "b": 11.615, "c": 7.13, "beta": 106.69}, "sites": [["Pa", "2a", 0, 0, 0], ["Sn", "2d", 0, 0.5, 0.5], ["Br", "4i", 0.2537, 0, 0.7684], ["Br", "8j", 0.2319, 0.1668, 0.2456]], "relaxed_in": "r²SCAN+rVV10", "starting_structure": "a calculated one from the Alexandria database"}, "values": {"sites": {"Sn": {"isomer_shift_mm_per_s": 4.19, "quadrupole_splitting_mm_per_s": -0.4, "Vzz_1e21_V_per_m2": 4.61, "asymmetry": 0.48, "Vzz_axis": "towards a neighbouring Br", "contact_hyperfine_field_T": null}}}, "ground_state": {"method": "r²SCAN+rVV10", "program": "dft", "energy_above_hull_meV_per_atom": 30, "magnetic_order": "antiferromagnetic", "kind_of_order_is_decided_in_this_method": false}, "notes_on_the_results": {"notes": ["At Sn the calculation gives a contact hyperfine field of zero.", "By Löwdin's projections, Sn's valence shell holds 1.95 s and 1.41 p electrons, of which the p orbital along the axis of Vzz holds 0.45 electrons, and the two across it 0.48 each on average. These counts move charge from anions to cations, so they compare only between sites with like neighbours, and to about 0.03 electron. In our tests an imbalance of under 0.2 electron followed the gradient poorly. In a few test crystals an s electron was worth about +3.6 mm/s of shift, and a p electron −0.4.", "The remaining notes are on the crystal's structure and ground state.", "The ground state's moments on protactinium are the spins alone, without the orbital moments that spin–orbit coupling brings. The real moments on protactinium, and their order, may be quite different, or they may vanish.", "The magnetic order is undecided, since the lowest states are too close to rank with confidence.", "The gap depends on the order: in r²SCAN+rVV10 and on the same k-points, another state, with a net moment of 1.0 μB per formula unit, has a gap that is 0.13 eV narrower."]}, "run_times": {"this_property": ["r²SCAN+rVV10 single point with electric field gradients (16 atoms, 96 k-points, spin-polarised): 28 s on 16 vCPUs (AMD EPYC).", "r²SCAN+rVV10 single point (16 atoms, 96 k-points, spin-polarised): 27 s on 16 vCPUs (AMD EPYC).", "Together these used 15 vCPU-minutes."]}}